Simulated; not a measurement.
{"formula": "Li4NiHgSn2", "space_group": "P-4m2", "property": "relaxed structure and formation energy", "method": {"name": "r²SCAN", "program": "our DFT code", "known_error": "On alloys and other crystals with few anions or none in our tests, it missed measured formation enthalpies by 0.05 eV per atom and volumes by 1.5% on average. Its competing phases and elements may have used any of our builds. Put on one zero, their energies agreed within 0.13 meV per atom in nine of ten, but about one magnetic run in fifty ended in another state."}, "notes": ["A learned potential took the relaxation's first steps, and DFT finished it. No distortion of lower symmetry was looked for, except any that an order of spins or orbitals brings, so the crystal may be unstable against one.", "The values with spin–orbit coupling rest on a further run, with no atom moved. All the others leave it out. In our tests on six compounds, our DFT code and VASP differed by 0.01 eV per atom on average in the coupling's effect on the formation energy.", "The hull is built from a list of measured and predicted phases of these elements, in the same method. Most of those were relaxed by a learned potential and then loosely by DFT, which in a few left the potential's cell as it was.", "In our tests the cohesive energies of 22 transition metals missed by 0.4 eV per atom on average, and a compound carries its elements' errors in proportion.", "The states at the Fermi level are averaged over about 0.1 eV.", "A label such as Li1 counts that element's sites, in the structure's order.", "Our list of phases has no other structure of this formula, so none was compared.", "r²SCAN puts grey tin, the reference for Sn, about 0.1 eV per atom too far below white tin, the metal (against the real difference in Mehl et al., arXiv:2010.07168). So a metal's formation energy can be about 0.1 eV too high for each Sn atom, as our fit to measured intermetallics also finds, with a wide scatter. That changes its energy above the hull only where elemental Sn is a competing phase."], "values": {"formation_energy_eV_per_atom": -0.359, "energy_above_hull_meV_per_atom": 16, "cohesive_energy_eV_per_atom": 2.6, "band_gap_eV": 0.0, "states_at_fermi_level_per_eV_per_atom": 0.29, "unenhanced_sommerfeld_coefficient_mJ_per_K2_per_mol_of_atoms": 0.68, "density_g_per_cm3": 6.58, "volume_Å3_per_atom": 16.56, "magnetic_order": "none", "formation_energy_with_spin_orbit_eV_per_atom": -0.375, "band_gap_with_spin_orbit_eV": 0.0, "states_at_fermi_level_with_spin_orbit_per_eV_per_atom": 0.28, "dimensions_of_bonding": 3, "is_polar": false, "nearest_neighbours_Å": {"Li–Sn": 2.65, "Ni–Sn": 2.65, "Li–Li": 2.71, "Li–Hg": 2.86}, "neighbours": {"Li1": "4 Sn at 2.65 Å and 4 Li at 2.71 Å", "Li2": "4 Li at 2.86 Å, 4 Sn at 2.93 Å and 4 Hg at 3.16 Å", "Li3": "4 Li (2 at 2.71 and 2 at 2.86 Å), 2 Ni at 2.71 Å, 2 Hg at 2.86 Å and 5 Sn (1 at 2.94 and 4 at 3.17 Å) [1 more Sn at 3.67 Å]", "Ni": "4 Sn at 2.65 Å and 4 Li at 2.71 Å", "Hg": "8 Li (4 at 2.86 and 4 at 3.16 Å) and 4 Sn at 2.93 Å", "Sn": "9 Li at 2.65 to 3.17 Å, 2 Ni at 2.65 Å and 2 Hg at 2.93 Å [1 more Li at 3.67 Å]"}, "lowest_mixture_of_other_formulas": [{"formula": "Li13Sn5", "space_group": "P-3m1", "share_of_atoms": 0.469, "formation_energy_eV_per_atom": -0.439, "structure_is_from": "the Materials Project"}, {"formula": "LiHg", "space_group": "Pm-3m", "share_of_atoms": 0.25, "formation_energy_eV_per_atom": -0.379, "structure_is_from": "the Materials Project"}, {"formula": "Ni6Sn5", "space_group": "C2/c", "share_of_atoms": 0.229, "formation_energy_eV_per_atom": -0.226, "structure_is_from": "our own calculations"}, {"formula": "Li7Sn3", "space_group": "P2_1/m", "share_of_atoms": 0.052, "formation_energy_eV_per_atom": -0.431, "structure_is_from": "the Materials Project"}], "energy_above_that_mixture_meV_per_atom": 16}, "structure": {"cell": {"a": 4.476, "c": 6.612}, "sites": [["Li", "1a", 0, 0, 0], ["Li", "1c", 0.5, 0.5, 0.5], ["Li", "2g", 0, 0.5, 0.2313], ["Ni", "1b", 0.5, 0.5, 0], ["Hg", "1d", 0, 0, 0.5], ["Sn", "2g", 0, 0.5, 0.7864]], "relaxed_in": "r²SCAN", "before_relaxation": {"source": "a calculated one from the Open Quantum Materials Database", "space_group": "P-4m2", "cell": {"a": 4.48, "c": 6.606}, "sites": [["Li", "1a", 0, 0, 0], ["Li", "1c", 0.5, 0.5, 0.5], ["Li", "2g", 0, 0.5, 0.2324], ["Ni", "1b", 0.5, 0.5, 0], ["Hg", "1d", 0, 0, 0.5], ["Sn", "2g", 0, 0.5, 0.7866]]}}, "notes_on_the_results": {"notes": ["The formation energy is relative to bcc Li, ferromagnetic fcc Ni, solid Hg and grey Sn.", "No lower state came from starting with parallel or opposed spins."]}, "run_times": {"relaxation_and_ground_state": ["The learned potential PET-OMat, first guess at the structure, which DFT may not use (8 atoms): 10 s on 4 vCPUs (AMD EPYC).", "Our DFT code, r²SCAN single point, 8 runs: from 7 s (8 atoms, 256 k-points, light settings) to 42 s (16 atoms, 128 k-points, spin-polarised, light settings) on 4 vCPUs (Intel Xeon), summing to 3.3 min.", "Our DFT code, r²SCAN single point (16 atoms, 128 k-points, spin-polarised, light settings): 11 s on 16 vCPUs (Intel Xeon).", "Our DFT code, r²SCAN relaxation (8 atoms, 294 k-points, 5 steps): 23 s on 4 vCPUs (AMD EPYC).", "Our DFT code, r²SCAN single point with band energies (8 atoms, 384 k-points, bands at 160 k-points): 28 s on 4 vCPUs (AMD EPYC).", "Our DFT code, r²SCAN single point with density of states (8 atoms, 245 k-points, 1,960-point k-mesh for the density of states): 18 s on 4 vCPUs (Intel Xeon).", "Our DFT code, r²SCAN+SOC single point with density of states (8 atoms, 245 k-points, 1,960-point k-mesh for the density of states): 43 s on 16 vCPUs (Intel Xeon).", "Together these used 33 vCPU-minutes."]}}